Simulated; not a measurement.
{"material": "amorphous SiO₂/largely crystalline HfO₂ with an oxide layer of 50% Lu and 50% Nd", "family": "dipole layers between amorphous silica and largely crystalline hafnia", "design": {"dopant": "Lu", "codopant": "Nd", "share": 50}, "added_cations_1e14_per_cm2": {"Lu": 3.63, "Nd": 3.63}, "method": "Learned potentials made this structure. NEP89 quenched the two films, and PET-MAD relaxed them, and then, with every mass set to 25 u, melted the middle of the stack at 5000 K, held it at 3200 K for 4.5 ps, cooled it to 1400 K in 9 ps and then to 100 K, and relaxed it. r²SCAN in our DFT code at 500 eV (PAW, Γ point, dipole correction) then relaxed it for up to 12 steps, towards 0.12 eV/Å. Atoms tagged 0 stayed where the potentials put them, and those tagged 2 moved as one body. The undoped stacks' and crystalline oxides' values were calculated beforehand in our DFT code, with the same PAW files. A threshold shift is the vacuum step of a blank, which is the same stack with a layer of HfO₂, less this stack's. The learned potential is poor for open 4f shells, so it melted La in place of Nd, and only the DFT relaxation tells the two apart. There Nd is trivalent, with its 4f electrons held in the core, so their levels are left out of the gap.", "check_against_measurements": "This method missed its check: for six elements, differences between mean shifts were 0.32 V off, where 0.25 was allowed and predicting no change gives 0.44. That supports a large change's direction, and not its size. The other quantities are unchecked. No measured shift was compared for Lu. No measured shift was compared for Nd.", "limits": "There is no silicon channel, gate metal or fixed charge, and the layer was put at the interface by hand. The potentials have no explicit long-range electrostatics. PET-MAD's energies favour large dipoles more than r²SCAN's do, so it probably exaggerates differences between layers. The slab's free faces can set its gap. The melt's height is fixed by an assumed volume for each oxide, which the added thickness mostly repeats.", "note": "This is one small glass. Its step scatters from glass to glass by 0.6 to 1.2 V, depending on the layer, so only the mean of many is a prediction. A state's shares are as our DFT code divides it among the atoms, and another division would give other shares.", "caution": "Some of these results are doubtful; see the notes after them.", "zero_of_the_shifts": "The blank only adds HfO₂ to HfO₂, which should shift nothing, yet its vacuum step lies 0.26 ± 0.05 V from that of the stack with no layer, for an unknown cause. So the zero of these shifts is unsure by about that much, and those from the blank were mostly more negative than the measured ones.", "threshold_shift_of_all_cells_V": {"mean": -0.295, "standard_error": 0.064, "cells": 128, "mean_from_the_stack_with_no_layer": -0.03}, "r2SCAN": {"vacuum_step_hafnia_less_silica_eV": -1.297, "slab_gap_eV": 4.299, "highest_filled_state_shares": {"O": 0.93, "Si": 0.0, "Hf": 0.03, "Lu": 0.03, "Nd": 0.01}, "lowest_empty_state_shares": {"O": 0.48, "Si": 0.0, "Hf": 0.46, "Lu": 0.03, "Nd": 0.03}, "threshold_shift_V": 0.501, "largest_force_left_eV_per_angstrom": 0.108, "dopants": {"Lu": {"effective_coordination_number": 5.68, "oxygen_bond_angstrom": 2.235, "share_of_its_oxygens_on_Si": 0.32, "share_of_its_oxygens_on_Hf": 0.73}, "Nd": {"effective_coordination_number": 5.14, "oxygen_bond_angstrom": 2.427, "share_of_its_oxygens_on_Si": 0.32, "share_of_its_oxygens_on_Hf": 0.64}}, "Si_O_Si_bridges": 43, "oxygens_on_one_Si": 11, "O_O_bonds": 0}, "structure_from_the_learned_potentials": {"cell_angstrom": [10.5, 10.5, 29.0], "elements": "O Si O O Si O O O Si O O O Si Si O O Si O O Si Si Si O O O O O O O Si Si O O Si O Si Si O Si O O O O O O O Si O O Si O Si O Si O Si O O O Si O O O Si O O Si Si O O O O O O Hf O O Hf O Hf O Hf O O Hf O O O O O O Hf O O Hf Hf O O Hf O Hf O O O O O O Hf Hf Hf O Hf O Hf Hf O Hf O O O O Hf O O O Hf Hf O O Hf O O O Hf O O Hf O O O Hf O O O Lu O Nd O O O O Lu O Nd Lu O Lu O O Nd O Nd O O", "tags": "11101001111001111000000001101101110011010000100011111010011010010000101122212222121121212211212111112211211111222112112211221221122212111222122111111111111111111111", "positions_angstrom": [[0.785, 7.444, 13.008], [10.49, 10.499, 11.131], [5.962, 6.149, 9.059], [5.727, 4.44, 7.227], [4.76, 8.559, 11.32], [9.86, 3.636, 5.827], [4.069, 10.345, 7.565], [8.368, 6.577, 12.741], [3.228, 2.002, 11.358], [6.877, 3.811, 9.579], [5.782, 7.586, 12.17], [3.89, 1.062, 5.223], [5.192, 7.603, 6.011], [5.839, 1.054, 10.817], [0.965, 5.044, 10.105], [3.21, 5.83, 9.067], [1.625, 6.217, 9.204], [2.062, 2.992, 5.576], [9.553, 6.292, 5.985], [6.739, 4.906, 8.384], [4.602, 10.347, 6.02], [10.162, 10.208, 6.453], [0.714, 2.523, 7.763], [4.682, 3.587, 5.139], [3.867, 2.398, 7.482], [2.525, 6.148, 11.932], [2.564, 1.286, 12.667], [0.279, 1.008, 5.655], [8.931, 2.307, 9.058], [8.533, 8.684, 9.306], [3.622, 2.554, 5.862], [1.478, 7.594, 10.084], [8.29, 2.36, 16.451], [7.465, 7.712, 12.028], [6.201, 0.14, 6.188], [4.479, 6.776, 8.855], [1.77, 7.823, 11.703], [0.54, 1.212, 10.192], [4.22, 1.172, 8.507], [3.214, 1.294, 9.837], [7.399, 4.626, 5.251], [4.439, 8.884, 5.313], [8.222, 4.952, 7.698], [5.248, 6.187, 5.216], [5.669, 1.134, 9.203], [1.017, 6.368, 7.692], [5.783, 4.693, 5.634], [9.318, 7.638, 8.32], [3.323, 8.492, 12.125], [1.689, 4.771, 11.567], [5.462, 10.043, 11.392], [6.863, 2.62, 15.592], [9.838, 0.63, 12.477], [8.778, 4.847, 6.151], [7.345, 1.559, 11.052], [7.301, 9.563, 6.69], [8.658, 9.953, 5.912], [2.68, 3.514, 11.331], [1.035, 9.428, 11.752], [10.303, 7.266, 7.076], [8.831, 3.595, 11.434], [10.142, 0.188, 8.007], [4.367, 7.405, 7.381], [8.022, 2.89, 10.278], [7.586, 9.566, 8.293], [0.325, 8.695, 6.422], [10.347, 1.604, 8.774], [0.586, 2.57, 6.148], [0.599, 4.507, 12.738], [6.732, 8.081, 6.288], [9.421, 9.639, 10.258], [4.47, 8.069, 9.839], [8.799, 9.47, 21.847], [5.3, 6.748, 22.046], [1.801, 8.222, 23.432], [7.184, 5.349, 20.184], [3.542, 1.826, 23.856], [0.047, 0.385, 22.326], [5.293, 4.218, 21.849], [0.047, 5.634, 22.333], [7.8, 9.081, 12.822], [5.302, 8.221, 23.436], [10.165, 8.051, 19.9], [3.662, 5.547, 20.281], [7.048, 0.384, 22.333], [5.512, 6.301, 18.36], [7.046, 1.823, 23.861], [3.309, 3.553, 18.683], [0.05, 9.517, 23.799], [1.798, 6.747, 22.044], [0.595, 5.36, 15.635], [8.882, 6.468, 19.381], [1.797, 1.498, 22.04], [1.002, 9.11, 17.736], [8.794, 2.97, 23.437], [1.853, 4.828, 19.643], [2.63, 0.317, 19.185], [8.479, 10.226, 15.122], [5.287, 8.005, 19.386], [9.013, 4.615, 17.961], [1.794, 2.97, 23.433], [7.053, 9.517, 23.809], [8.548, 0.124, 17.957], [0.917, 3.04, 19.654], [3.55, 7.078, 23.856], [3.266, 8.278, 19.374], [6.335, 2.905, 19.01], [9.967, 3.796, 16.292], [1.428, 9.132, 19.728], [0.581, 7.204, 16.763], [0.046, 1.823, 23.857], [3.548, 5.634, 22.331], [8.799, 6.748, 22.045], [2.218, 0.699, 14.571], [9.72, 0.687, 16.3], [8.797, 1.501, 22.044], [10.024, 5.893, 13.792], [5.931, 1.37, 16.17], [3.552, 9.52, 23.807], [0.051, 7.075, 23.86], [8.851, 4.47, 14.695], [8.739, 9.618, 19.717], [5.305, 9.468, 21.851], [5.298, 1.497, 22.047], [3.634, 9.824, 14.825], [8.801, 8.221, 23.434], [7.047, 5.633, 22.334], [10.372, 5.372, 20.281], [9.718, 7.466, 15.09], [3.547, 0.384, 22.33], [7.038, 4.266, 23.81], [1.804, 9.469, 21.846], [7.398, 8.035, 19.676], [5.294, 2.972, 23.435], [7.216, 0.365, 20.224], [10.489, 0.165, 20.199], [2.072, 2.001, 18.342], [8.788, 4.22, 21.852], [7.052, 7.074, 23.861], [1.794, 4.219, 21.85], [5.374, 4.548, 19.527], [0.04, 4.266, 23.806], [3.543, 4.269, 23.807], [0.661, 10.124, 15.088], [9.097, 2.55, 13.208], [7.173, 2.108, 14.065], [7.229, 6.229, 16.14], [2.623, 1.166, 16.504], [5.804, 7.745, 15.174], [0.18, 2.176, 17.486], [1.292, 6.019, 18.186], [6.473, 0.92, 18.222], [2.504, 7.688, 16.13], [3.746, 7.337, 14.35], [3.17, 9.51, 17.183], [9.066, 7.181, 17.561], [9.818, 9.149, 13.681], [4.846, 2.026, 11.648], [6.333, 4.125, 15.846], [6.323, 10.167, 14.392], [10.49, 2.195, 14.952], [9.065, 3.066, 19.697], [5.292, 9.494, 18.086], [7.692, 7.833, 10.413]]}, "structure_after_r2SCAN": {"cell_angstrom": [10.5, 10.5, 29.0], "elements": "O Si O O Si O O O Si O O O Si Si O O Si O O Si Si Si O O O O O O O Si Si O O Si O Si Si O Si O O O O O O O Si O O Si O Si O Si O Si O O O Si O O O Si O O Si Si O O O O O O Hf O O Hf O Hf O Hf O O Hf O O O O O O Hf O O Hf Hf O O Hf O Hf O O O O O O Hf Hf Hf O Hf O Hf Hf O Hf O O O O Hf O O O Hf Hf O O Hf O O O Hf O O Hf O O O Hf O O O Lu O Nd O O O O Lu O Nd Lu O Lu O O Nd O Nd O O", "tags": "11101001111001111000000001101101110011010000100011111010011010010000101122212222121121212211212111112211211111222112112211221221122212111222122111111111111111111111", "positions_angstrom": [[0.614, 7.356, 12.686], [10.533, 10.466, 11.081], [5.96, 6.147, 9.059], [5.727, 4.44, 7.227], [4.761, 8.588, 11.268], [9.86, 3.636, 5.827], [4.069, 10.345, 7.565], [8.26, 6.435, 12.656], [3.309, 2.047, 11.306], [6.879, 3.811, 9.578], [5.75, 7.566, 12.1], [3.89, 1.062, 5.223], [5.192, 7.603, 6.011], [5.89, 1.054, 10.778], [1.01, 5.063, 10.105], [3.236, 5.798, 9.045], [1.659, 6.209, 9.171], [2.062, 2.992, 5.576], [9.553, 6.292, 5.985], [6.739, 4.906, 8.384], [4.602, 10.347, 6.02], [10.162, 10.208, 6.453], [0.714, 2.523, 7.763], [4.682, 3.587, 5.139], [3.867, 2.398, 7.482], [2.6, 6.173, 11.926], [2.635, 1.309, 12.578], [0.279, 1.008, 5.655], [8.935, 2.321, 9.015], [8.532, 8.672, 9.293], [3.622, 2.554, 5.862], [1.561, 7.612, 9.996], [8.41, 2.226, 16.284], [7.437, 7.629, 11.967], [6.201, 0.14, 6.188], [4.479, 6.776, 8.855], [1.786, 7.824, 11.612], [0.548, 1.216, 10.179], [4.22, 1.172, 8.507], [3.227, 1.299, 9.822], [7.399, 4.626, 5.251], [4.439, 8.884, 5.313], [8.222, 4.952, 7.698], [5.248, 6.187, 5.216], [5.684, 1.122, 9.172], [1.017, 6.368, 7.692], [5.783, 4.693, 5.634], [9.318, 7.638, 8.32], [3.339, 8.492, 12.086], [1.779, 4.781, 11.536], [5.487, 10.052, 11.377], [6.946, 2.493, 15.483], [9.848, 0.545, 12.418], [8.778, 4.847, 6.151], [7.404, 1.536, 10.993], [7.301, 9.563, 6.69], [8.658, 9.953, 5.912], [2.819, 3.575, 11.27], [1.138, 9.448, 11.68], [10.303, 7.266, 7.076], [8.87, 3.588, 11.399], [10.142, 0.188, 8.007], [4.367, 7.405, 7.381], [8.045, 2.897, 10.245], [7.586, 9.566, 8.293], [0.325, 8.695, 6.422], [10.347, 1.604, 8.774], [0.586, 2.57, 6.148], [0.702, 4.434, 12.676], [6.732, 8.081, 6.288], [9.468, 9.577, 10.242], [4.469, 8.101, 9.794], [9.084, 9.311, 21.586], [5.584, 6.588, 21.785], [2.085, 8.062, 23.171], [7.437, 5.188, 19.947], [3.826, 1.667, 23.595], [0.331, 0.226, 22.065], [5.577, 4.059, 21.588], [0.331, 5.475, 22.072], [7.811, 8.988, 12.749], [5.586, 8.062, 23.175], [10.442, 7.871, 19.671], [3.95, 5.377, 20.003], [7.332, 0.224, 22.072], [5.842, 6.154, 18.072], [7.33, 1.664, 23.6], [3.514, 3.355, 18.42], [0.334, 9.358, 23.538], [2.082, 6.588, 21.783], [0.661, 5.239, 15.41], [9.13, 6.292, 19.161], [2.081, 1.338, 21.779], [1.239, 8.952, 17.509], [9.078, 2.811, 23.176], [2.12, 4.665, 19.376], [2.894, 0.153, 18.96], [8.581, 10.119, 15.032], [5.562, 7.844, 19.124], [9.192, 4.501, 17.778], [2.079, 2.81, 23.172], [7.337, 9.358, 23.548], [8.794, -0.015, 17.766], [1.16, 2.884, 19.469], [3.834, 6.918, 23.595], [3.527, 8.102, 19.087], [6.616, 2.726, 18.849], [10.096, 3.669, 16.107], [1.693, 8.952, 19.483], [0.761, 7.048, 16.522], [0.331, 1.663, 23.596], [3.832, 5.475, 22.07], [9.083, 6.588, 21.784], [2.344, 0.542, 14.398], [9.903, 0.567, 16.112], [9.081, 1.341, 21.783], [10.007, 5.788, 13.606], [6.024, 1.234, 16.057], [3.836, 9.36, 23.546], [0.335, 6.916, 23.599], [8.901, 4.34, 14.556], [9.016, 9.429, 19.474], [5.589, 9.309, 21.59], [5.582, 1.337, 21.786], [3.849, 9.715, 14.634], [9.085, 8.062, 23.173], [7.331, 5.474, 22.073], [10.647, 5.202, 20.028], [9.789, 7.331, 14.914], [3.831, 0.224, 22.069], [7.322, 4.106, 23.549], [2.088, 9.309, 21.585], [7.639, 7.871, 19.48], [5.578, 2.812, 23.174], [7.493, 0.183, 19.996], [10.762, 0.003, 19.943], [2.258, 1.826, 18.15], [9.073, 4.061, 21.591], [7.336, 6.914, 23.6], [2.079, 4.059, 21.589], [5.668, 4.387, 19.27], [0.324, 4.106, 23.546], [3.827, 4.109, 23.546], [0.789, 9.97, 14.895], [9.117, 2.448, 13.125], [7.191, 1.976, 13.945], [7.368, 6.089, 15.998], [2.726, 0.996, 16.298], [5.975, 7.634, 15.018], [0.316, 2.076, 17.328], [1.512, 5.835, 17.909], [6.733, 0.75, 18.04], [2.652, 7.538, 15.846], [3.968, 7.251, 14.11], [3.407, 9.337, 16.951], [9.256, 7.075, 17.376], [9.838, 9.053, 13.549], [4.922, 2.06, 11.585], [6.433, 3.99, 15.777], [6.413, 10.042, 14.343], [10.62, 2.077, 14.777], [9.344, 2.93, 19.461], [5.552, 9.321, 17.822], [7.673, 7.802, 10.363]]}, "notes_on_the_results": {"known_limit": "Where our DFT code holds a lanthanide's 4f shell in the core, it uses pslibrary's PAW files with an added f projector. That projector was set by agreement with VASP, so a repeat in VASP isn't wholly independent. "}, "run_times": ["melt and quench of 2 cells with the learned potential PET-MAD, 64 runs (164 atoms): 2,451 to 6,297 s each on 4 vCPUs (AMD EPYC, Intel Xeon).", "r²SCAN relaxation in our DFT code, 128 runs (164 atoms): 128 to 1,250 s each on 16 vCPUs (AMD EPYC, Intel Xeon).", "HSE06 single point in our DFT code, 4 runs (164 atoms): 422 to 1,020 s each on 16 vCPUs (AMD EPYC, Intel Xeon)."]}